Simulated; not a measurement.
{"formula": "LaMg2Bi2", "space_group": "Cmcm", "property": "electric field gradients and quadrupole couplings", "method": {"name": "r²SCAN+rVV10", "program": "dft", "known_error": "In our tests on 74 crystals, 83 quadrupole couplings of various elements lay typically 10% from the measured ones, and within 25% four times in five, though small ones can be far off."}, "notes": ["The gradients are for atoms at rest. Vzz is the tensor's principal value of largest size. A coupling is the size of eQVzz/h, for the isotope's tabulated quadrupole moment Q (Stone, IAEA, INDC(NDS)-0833, 2021, and for Bi arXiv:2503.19488). A site's number counts its element's sites in the structure's order. The gradients are calculated with harder PAW data than usual, which can change the gradients at elements other than Bi by about a tenth.", "Spin–orbit coupling is left out, which can move the gradients at and beside Bi. In our tests it moved some heavy elements' by next to nothing, and Bi's in Bi₂Se₃ by over half."], "caution": "Some of these results are doubtful; see the notes after them.", "values": {"sites": {"La": {"Vzz_1e21_V_per_m2": 1.87, "asymmetry": 0.22, "isotope": "139La", "quadrupole_coupling_size_MHz": 9.31, "highest_NQR_line_MHz": 1.98}, "Mg1": {"Vzz_1e21_V_per_m2": -0.36, "asymmetry": 0.11, "isotope": "25Mg", "quadrupole_coupling_size_MHz": 1.74, "highest_NQR_line_MHz": 0.522}, "Mg2": {"Vzz_1e21_V_per_m2": -0.21, "asymmetry": 0.05, "isotope": "25Mg", "quadrupole_coupling_size_MHz": 1.03, "highest_NQR_line_MHz": 0.308}, "Bi1": {"Vzz_1e21_V_per_m2": 14.7, "asymmetry": 0.23, "Vzz_axis": "along b", "isotope": "209Bi", "quadrupole_coupling_size_MHz": 150, "highest_NQR_line_MHz": 25.0}, "Bi2": {"Vzz_1e21_V_per_m2": -78.8, "asymmetry": 0.02, "Vzz_axis": "along b", "isotope": "209Bi", "quadrupole_coupling_size_MHz": 804, "highest_NQR_line_MHz": 134}}}, "structure": {"cell": {"a": 4.513, "b": 27.728, "c": 4.521}, "sites": [["La", "4c", 0, 0.1566, 0.25], ["Mg", "4c", 0, 0.5418, 0.25], ["Mg", "4c", 0, 0.9607, 0.25], ["Bi", "4c", 0, 0.383, 0.25], ["Bi", "4c", 0, 0.7503, 0.25]], "relaxed_in": "r²SCAN+rVV10", "starting_structure": "a calculated one from the Alexandria database"}, "ground_state": {"method": "r²SCAN+rVV10", "program": "dft", "energy_above_hull_meV_per_atom": 78, "magnetic_order": "none"}, "notes_on_the_results": {"notes": ["By Löwdin's projections, Bi1's p orbital along the axis of Vzz holds 1.43 electrons, and the two across it 1.39 each on average; Bi2's p orbital along the axis of Vzz holds 1.35 electrons, and the two across it 1.00 each on average. These counts move charge from anions to cations, so they compare only between sites with like neighbours, and to about 0.03 electron. In our tests such counts followed large changes of a gradient, but not always those of about 10%.", "At La, Mg1 and Mg2, a coarser mesh of k-points may change the gradient by up to a quarter, or by 0.04 × 10²¹ V/m² where it is small.", "The remaining notes are on the crystal's structure and ground state.", "Another structure of this formula, one from Alexandria in space group P-3m1, lies 35 meV per atom below the crystal."]}, "run_times": {"this_property": ["r²SCAN+rVV10 single point with electric field gradients, 2 runs (10 atoms, 800 eV cutoff): 34 s (630 k-points) and 91 s (1,440 k-points) on 16 vCPUs.", "r²SCAN+rVV10 single point (10 atoms, 432 k-points): 13 s on 16 vCPUs (AMD EPYC).", "Together these used 37 vCPU-minutes."]}}